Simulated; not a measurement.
{"formula": "Ca3ZnGa2", "space_group": "P4/mmm", "property": "orbital make-up of the electronic states", "method": {"name": "r²SCAN, with Löwdin's projections of the states", "program": "our DFT code", "known_error": "In our tests on 61 crystals, our DFT code and VASP agreed within 0.05 eV on a centre and 1 point on a share nine times in ten, but another choice of orbitals often changes a share by 10 to 60% of itself, and typically moves a centre by 0.1 eV, or by 0.3 for an early metal's d and 0.7 for a metal's p."}, "notes": ["Our DFT code projects the states on free atoms' orbitals, made orthogonal by Löwdin's method, and our own script averages over energy, so counts and shares are approximate.", "A shell's centre is the mean energy of the middle 80% of its filled states, over all its element's atoms, and its marks are the means around their 10% and 90% points. Its count includes its share of the bonds, so a formally empty shell has one too.", "In our tests against measurement (in arXiv:1505.05245 and arXiv:2007.11150), r²SCAN put the d states of Zn and Cd 1.6 to 3.2 eV too high.", "Energies are from the Fermi level, and states are counted down to −17 eV. A shell may have gaps between its marks, so its centre is a mean and needn't be a level. Weight in a distant band can pull a mark far out, and the centre too.", "Densities of states are of both spins, and are converged to about 5%, except beside narrow peaks and in dips. Those at the Fermi level are averaged over about 0.1 eV, so beside a steep edge they take in its tail.", "The rest of the states lies in shells that aren't named, such as most elements' outer s, or in no orbital, as between the atoms. Most metals' empty p shells aren't projected on, so their neighbours' counts and shares take in part of that weight.", "The empty d shell of Ca is projected on for the shares, and not for the counts.", "The d shell of Ca is wide enough to take in part of the neighbours' states, so its weight at the Fermi level can be too high."], "values": {"filled_shells": {"Zn 3d": {"electrons_per_atom": 10.0, "centre_eV": -7.22, "lower_mark_eV": -7.3, "upper_mark_eV": -7.1}, "Ga 4s": {"electrons_per_atom": 1.6, "centre_eV": -5.81, "lower_mark_eV": -7.1, "upper_mark_eV": -3.0}, "Ga 4p": {"electrons_per_atom": 2.8, "centre_eV": -1.42, "lower_mark_eV": -4.0, "upper_mark_eV": -0.4}}, "states_at_the_fermi_level_per_eV_per_atom": 0.5, "mean_states_per_eV_per_atom_in_ranges_from_the_fermi_level": {"−1.5 to 0 eV": 0.61, "−0.3 to 0 eV": 0.52, "0 to 0.3 eV": 0.48, "0 to 1.5 eV": 0.44}, "shares_at_the_fermi_level_percent": {"Ca 3d": 40, "Ga 4p": 40, "Ga 4s": 2, "the rest": 18}, "states_at_the_fermi_level_per_eV_per_atom_of_its_element": {"Ca 3d": 0.4, "Zn 3d": 0.005, "Ga 4s": 0.035, "Ga 4p": 0.59}}, "structure": {"cell": {"a": 3.638, "c": 11.033}, "sites": [["Ca", "1a", 0, 0, 0], ["Ca", "2g", 0, 0, 0.3324], ["Zn", "1d", 0.5, 0.5, 0.5], ["Ga", "2h", 0.5, 0.5, 0.1661]], "relaxed_in": "r²SCAN", "starting_structure": "a calculated one from the Alexandria database"}, "ground_state": {"method": "r²SCAN", "program": "our DFT code", "energy_above_hull_meV_per_atom": 54, "magnetic_order": "none"}, "notes_on_the_results": {"notes": ["Within 1.5 eV of the Fermi level the density of states, per eV and atom and averaged over about 0.1 eV, is highest (0.78) at −1.15 eV. Within 1.5 eV of the Fermi level it is lowest (0.39) at +1.15 eV."]}, "run_times": {"this_property": ["Our DFT code, r²SCAN single point with density of states, 2 runs (6 atoms, 400 k-points, 1,944-point k-mesh for the density of states): 32 to 40 s each on 4 vCPUs (AMD EPYC).", "Of these, the runs added for the analysis of the shells (methods run: r²SCAN) used 2.1 vCPU-minutes.", "Of these, the runs added for the analysis of the Fermi level (methods run: r²SCAN) used 2.7 vCPU-minutes.", "A calculation may also rest on runs that weren't added for it."]}}